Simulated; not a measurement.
{"formula": "Cs2NaScSb2", "space_group": "Ibam", "property": "Bader charges", "method": {"name": "r²SCAN+rVV10, with Bader's analysis of the density", "program": "our DFT code", "known_error": "In our tests on over 100 crystals, our DFT code's and VASP's mean charges of an element differed by 0.01 e in the median, and by about 0.3 e at most, in perchlorates, where our DFT code's match a calculation with all the electrons."}, "notes": ["A Bader charge is not an oxidation state: in a salt it's usually smaller, and in an alloy it also counts how the atoms share the space.", "Our own script averages the atoms' charges, and gives any maximum of the density on a bond between two like atoms of a non-metal or metalloid to those atoms.", "The values leave out spin–orbit coupling.", "The remaining notes are on the crystal's structure and ground state.", "The gap in r²SCAN+rVV10 is typically 20 to 30% too narrow, by our tests."], "structure": {"cell": {"a": 7.416, "b": 17.178, "c": 7.292}, "sites": [["Cs", "8j", 0.2182, 0.1788, 0], ["Na", "4a", 0, 0, 0.25], ["Sc", "4b", 0.5, 0, 0.25], ["Sb", "8j", 0.2156, 0.4092, 0]], "relaxed_in": "r²SCAN+rVV10", "starting_structure": "a calculated one from the Alexandria database"}, "values": {"mean_charges_e": {"Cs": 0.69, "Na": 0.79, "Sc": 1.56, "Sb": -1.87}, "mean_basin_volumes_Å3": {"Cs": 43.0, "Na": 10.9, "Sc": 14.1, "Sb": 60.1}}, "ground_state": {"method": "r²SCAN+rVV10", "program": "our DFT code", "energy_above_hull_meV_per_atom": 0, "magnetic_order": "none"}, "run_times": {"this_property": ["Our DFT code, r²SCAN+rVV10 single point with Bader charges (12 atoms, 75 k-points): 23 s on 4 vCPUs (AMD EPYC)."]}}